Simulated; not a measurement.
{"formula": "Li2CePuCl8", "space_group": "P2/m", "property": "refractive index and optical absorption", "method": {"name": "r²SCAN+U by independent particles, moved to HSE06's gap, without excitons, local fields, phonons or spin–orbit coupling", "program": "dft", "known_error": "We have no test on magnets, and in our tests on 54 other crystals with direct gaps over 1.2 eV, it missed the refractive index measured below the gap by 3% on average."}, "notes": ["Spin–orbit coupling, which is left out, splits a partly filled f shell, and may change the gap and this spectrum markedly.", "The onsets share the error of HSE06's gap. We have no test on such magnets, and in our tests on four magnetic dioxides of actinides HSE06 missed the measured gap by 0.3 eV on average.", "The remaining notes are on the crystal's structure and ground state.", "A partly filled 5f shell has several states in r²SCAN, and a calculation can end in one that is up to 0.1 eV per atom above the lowest, with another gap and another ranking of the magnetic orders.", "r²SCAN puts the filled 5f levels of plutonium too high and the empty ones too low, so the real gap may be much wider than r²SCAN's, as it was by 1.5 to 2 eV in our tests of three dioxides.", "With spin–orbit coupling a gap in r²SCAN+U is usually too narrow, so it needn't be nearer the real one than the gap without.", "r²SCAN+U can choose the wrong magnetic order, or give one to a crystal that really has none."], "caution": "Some of these results are doubtful; see the notes after them.", "values": {"refractive_index_at_long_wavelengths": 1.68, "electronic_permittivity": 2.83, "refractive_index_at_589_nm": 1.7, "refractive_index_at_589_nm_by_polarisation": {"at 42° from a": 1.66, "along b": 1.72, "at 43° from c": 1.73}, "birefringence_at_long_wavelengths": 0.065, "birefringence_at_589_nm": 0.07, "abbe_number": 49, "onset_of_direct_absorption_at_1_per_μm_eV": 5.27, "onset_above_band_gap_eV": 1.64, "onset_of_direct_absorption_at_10_per_μm_eV": 5.44, "direct_absorption_at_589_nm_per_μm": 0, "efficiency_of_an_ideal_solar_cell_0.5_μm_thick_by_direct_absorption_percent": 0.0}, "structure": {"cell": {"a": 6.125, "b": 8.425, "c": 6.242, "beta": 90.8}, "sites": [["Li", "2i", 0, 0.2506, 0], ["Ce", "1g", 0.5, 0, 0.5], ["Pu", "1h", 0.5, 0.5, 0.5], ["Cl", "2m", 0.2092, 0, 0.1684], ["Cl", "2n", 0.2119, 0.5, 0.1735], ["Cl", "4o", 0.2721, 0.2529, 0.6823]], "relaxed_in": "r²SCAN+U (U = 1 eV on Ce)", "starting_structure": "a calculated one from the Alexandria database"}, "ground_state": {"method": "r²SCAN+U", "program": "dft", "energy_above_hull_meV_per_atom": 75, "magnetic_order": "ferromagnetic", "kind_of_order_is_decided_in_this_method": false}, "notes_on_the_results": {"notes": ["Every transition is moved up by 2.56 eV, which makes the least direct gap 3.64 eV, as in HSE06. That is also its band gap, to within 0.02 eV.", "The transition across r²SCAN+U's least direct gap, at Γ, is forbidden or nearly so: its Kane energy 2|p|²/m is under 0.01 eV. No transition at that point up to 3.0 eV higher has a mean Kane energy of 1 eV.", "Direct absorption that is under 1 per μm, but can still matter in a thick piece, begins at the least direct gap of 3.64 eV.", "Some polarisation reaches 1 per μm at 4.61 eV, but from 4.71 to 5.25 eV none does, and only at 5.52 eV do they all. The first polarisation lies along b and the last at 30° from c, 90° apart. In between, the strongest absorption falls back to 0.15 per μm, at 4.96 eV.", "Up to 11 eV, the mean ε₂, smoothed by 0.1 eV, has peaks of 0.25 at 5.4 eV, 1.0 at 6.7 eV and 3.5 at 9.0 eV.", "The shift exceeds the gap that it corrects, so the strength of the absorption near the edge is uncertain. Where that absorption is strong, the index is uncertain too, even at long wavelengths. In a magnet one shift for all transitions is crude, and those within an ion's own shell, which colour many such crystals, are missing. With Pu, spin–orbit coupling could lower the edge by anything from almost nothing to about 1.2 eV, and no value from this spectrum is corrected for that. If p, d or f levels of Pu form a band edge, spin–orbit coupling mixes them, which can brighten a weak or forbidden transition, though not one that parity forbids, and can shrink the spread between polarisations. r²SCAN+U misplaces the f levels of Ce and Pu, so the transitions from or to them are unreliable.", "A weaker band lies below the main absorption, and the onset at 1 per μm may be either's.", "The remaining notes are on the crystal's structure and ground state.", "The ground state's moments on plutonium are the spins alone, without the orbital moments that spin–orbit coupling brings. The real moments on plutonium, and their order, may be quite different, or they may vanish.", "The magnetic order is undecided, since the runs disagree on how the lowest states rank.", "The magnetic order is in doubt, since the runs that ranked the orders may have filled the orbitals differently."]}, "run_times": {"this_property": ["HSE06 single point with band energies, 2 runs (12 atoms, 24 k-points, bands at 4 k-points, spin-polarised): 4.7 to 7.4 min each on 16 vCPUs (Intel Xeon).", "PBEsol+U single point, 2 runs (12 atoms, 8 k-points, spin-polarised): 7 to 13 s each on 4 vCPUs (AMD EPYC).", "PBEsol+U search for the lowest filling of the orbitals (12 atoms, 8 k-points, spin-polarised, light settings): 39 s on 4 vCPUs (AMD EPYC).", "r²SCAN+U single point with independent-particle optics, 2 runs (12 atoms, 108 k-points, spin-polarised): 92 s (1 k-point for the optics, 43 empty bands) and 14 min (82 empty bands, k·p interpolation between the k-points) on 16 vCPUs (Intel Xeon).", "Together these used 7.4 vCPU-hours."]}}